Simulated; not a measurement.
{"formula": "Mg4AuIn3", "space_group": "P4/mmm", "property": "optical response and colour of a metal", "method": {"name": "r²SCAN", "program": "dft", "known_error": "In our tests on 21 metals, its reflectance near 633 nm missed the measured one by 4 percentage points in the median, but by 19 to 28 in copper, TiN and AuAl₂, and in an earlier test by 38 in VN."}, "notes": ["The spectrum is that of independent particles, without local fields or spin–orbit coupling. The free electrons' damping isn't calculated, but taken as 0.1 eV. The transitions between bands are smeared by 0.1 eV, and their lifetimes, which would smooth peaks and dips, are left out.", "A reflectance is a flat surface's at normal incidence, and the colour is that of its mirror reflection in daylight. They and ε are means over polarisations. The film is free-standing and has that mean ε, and the sunlight is AM1.5G. The sphere is far smaller than the wavelength, and a value for a range is a mean over photon energy. The dip is the lowest clear local minimum from 390 to 750 nm, and its place is only rough.", "The lowest plasmon is taken as the first energy at which ε₁ rises through zero with an ε₂ under 2, or under 5 if that zero is sharp. The strongest peak of energy loss can lie far higher. Over 8 eV ε₁ often grazes zero, so the plasmon can be many eV wide, and another zero could have counted. Its energy hasn't been tested against measurement."], "values": {"unscreened_plasma_energy_of_free_electrons_eV": 8.59, "least_unscreened_plasma_energy_over_polarisations_eV": 7.66, "polarisation_of_plasmon_and_onset": "across c", "lowest_plasmon_eV": 11.13, "interband_onset_eV": null, "reflectance_percent": {"450 nm": 76, "550 nm": 86, "633 nm": 84, "650 nm": 84}, "permittivity_at_633_nm": {"ε1": -30, "ε2": 17}, "dip_in_reflectance": {"wavelength_nm": 440, "reflectance_percent": 75}, "interband_ε2": {"0.5 eV": 44, "0.75 eV": 26, "1 eV": 51, "1.25 eV": 39, "1.5 eV": 20, "2 eV": 15, "3 eV": 8.2, "5 eV": 2.4}, "plasmonic_quality_−ε1/ε2_at_633_nm": 1.7, "colour_CIELAB": {"L*": 94, "a*": -2, "b*": 5, "C*": 6}, "sunlight_absorbed_by_an_opaque_piece_percent": 14, "daylight_through_a_10_nm_film_percent": 21, "width_of_hyperbolic_range_eV": 0.0, "absorption_of_a_small_sphere_in_water_um2_per_um3": {"400 to 700 nm": 8.6, "700 to 1350 nm": 1.4}, "mean_interband_ε2_from_800_to_2500_nm": 35}, "structure": {"cell": {"a": 3.255, "c": 16.224}, "sites": [["Mg", "2g", 0, 0, 0.0992], ["Mg", "2g", 0, 0, 0.3664], ["Au", "1c", 0.5, 0.5, 0], ["In", "1d", 0.5, 0.5, 0.5], ["In", "2h", 0.5, 0.5, 0.2349]], "relaxed_in": "r²SCAN", "starting_structure": "a calculated one from the Alexandria database"}, "ground_state": {"method": "r²SCAN", "program": "dft", "energy_above_hull_meV_per_atom": 15, "magnetic_order": "none"}, "notes_on_the_results": {"notes": ["The free electrons' plasma energy is 8.59 eV (9.0 across c and 7.7 along c). The plasmon is given for light polarised across c, where the crystal conducts best. With the transitions between bands, the lowest plasmon lies at 11.13 eV, where that polarisation's ε₁ rises through zero and ε₂, with the free electrons' part, is 0.43.", "Up to 8 eV, the mean ε₂ of the transitions between bands has local peaks of 54 at 1.1 eV and 2.5 at 5.0 eV. For light polarised across c, the ε₂ of the transitions between bands is already over 1 at 0.3 eV, the lowest energy that is looked at, so no onset is given. A clear window, in which it stays under 1 just above the plasmon, is looked for only where the plasmon lies under 5 eV.", "At 633 nm, depending on the polarisation, it reflects 83% across c and 86% along c, a contrast of 3 points.", "Between 0.5 and 5 eV, a small sphere of it in water absorbs with its most prominent peak at 2.80 eV, where its cross-section for each volume is 17 μm² per μm³ and ε is −8.5 + 7.9i for the polarisation that absorbs most. By 5 eV that cross-section has risen further, to 193. The sphere's plasmon needs ε₁ near −3.5 and a small ε₂."]}, "run_times": {"this_property": ["r²SCAN single point with independent-particle optics (8 atoms, 507 k-points, 102 bands, k·p interpolation between the k-points): 82 s on 4 vCPUs (AMD EPYC)."]}}